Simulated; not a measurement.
{"formula": "Li2Ba2SbAs", "space_group": "P-6m2", "property": "point defect", "of": {"defect": "Sb vacancy"}, "method": {"name": "DD-RSH-CAM supercell at one k-point, with the atoms held where r²SCAN+rVV10 left them after a search in PBEsol, and corrected for its size", "program": "Our DFT code for the hybrid's energies, with VASP 6.6.1 for the search and the defect's orbitals, our DFT code for the band gap and the permittivities, and pydefect 0.10.1 for the correction", "known_error": "Seven anion vacancies' levels were 0.2 eV from measured ones on average. Those checks against measurement, and any on this hybrid's levels in the notes, took its energies from VASP, and weren't repeated with our DFT code's, which are used here."}, "notes": ["Charges from +3 to +1 were calculated, in a supercell of 48 atoms whose images lie 9.5 Å apart. There, at one mean-value k-point, away from Γ, VASP relaxed seven defect structures with PBEsol, and then, with r²SCAN+rVV10, the best at each charge that the defect held. A relaxation stops, often at its first step in the second functional, once it is predicted to gain under 4 meV more in the first or 8 meV in the second, and that gain is counted. One that runs out of steps may have up to 50 meV left. The size correction (after Kumagai and Oba) uses a static permittivity of 17 to 29 by axis.", "A shallow level's depth isn't the hybrid's own, since the model takes its mass and permittivity from the study in r²SCAN.", "The remaining notes are on the crystal's structure and ground state.", "Without spin–orbit coupling, a narrow gap in r²SCAN+rVV10 of a compound of Sb, Te, Hg or Tl can be too wide as well as too narrow.", "With spin–orbit coupling a gap in r²SCAN+rVV10 is usually too narrow, so it needn't be nearer the real one than the gap without."], "caution": "Some of these results are doubtful; see the notes after them.", "structure": {"cell": {"a": 4.76, "c": 8.955}, "sites": [["Li", "1a", 0, 0, 0], ["Li", "1d", "1/3", "2/3", 0.5], ["Ba", "2i", "2/3", "1/3", 0.2402], ["Sb", "1b", 0, 0, 0.5], ["As", "1c", "1/3", "2/3", 0]], "relaxed_in": "r²SCAN+rVV10", "starting_structure": "a calculated one from the Open Quantum Materials Database"}, "values": {"host_band_gap_eV": 1.44, "stable_charges": [2, 1, 0], "further_charges_may_be_stable": true, "transition_levels": [{"charges": "+2/+1", "above_valence_band_eV": 0.49, "below_conduction_band_eV": 0.96}, {"charges": "+1/0", "above_valence_band_eV": 1.43, "below_conduction_band_eV": 0.01, "kind": "shallow donor"}]}, "ground_state": {"method": "r²SCAN+rVV10", "program": "our DFT code", "energy_above_hull_meV_per_atom": 14, "magnetic_order": "none"}, "notes_on_the_results": {"notes": ["VASP then ran DD-RSH-CAM on three of the defect's structures and on the perfect cell, with the atoms held. Those are the states that were stable in r²SCAN or might become so, and the hybrid hasn't tested any other charge. The valence-band top is the perfect cell's highest level, moved by r²SCAN's step from its k-point to the true top, and the gap of 1.4 eV is DD-RSH-CAM's by our DFT code. These values leave out spin–orbit coupling, which narrows the ground state's gap by 0.16 eV. DD-RSH-CAM's share of exact exchange falls from 100% at short range to 12% at long range, which is the inverse of the crystal's electronic permittivity, and is half way between at 0.4 Å. Our DFT code then ran each of VASP's DD-RSH-CAM supercells again, with its own PAW files, starting from VASP's spins, and sought no other spin. The hybrid's energies and forces, the potentials for its size corrections and the perfect cell's levels are all our DFT code's. VASP's runs give only the shapes and heights of the defect's orbitals, which decide whether a state counts, and the atoms' shares of the spin.", "As the Fermi level rises through the gap, the defect's charge goes from +2 to +1, then 0. (+2/+1) lies 0.49 eV above the valence-band top and 0.96 eV below the conduction-band bottom. (+1/0) is shallow: no supercell had that charge, and a hydrogen-like model with a calculated band mass of 0.39 free-electron masses binds it by roughly 0.013 eV. No negative state was found to be stable in the gap.", "Counting from the valence-band top, the study from r²SCAN+rVV10's energies, in HSE06's gap of 1.3 eV, has (+2/+1) at 0.38 eV; (+1/0) shallow, about 0.013 eV from the conduction-band bottom by a hydrogen-like model. That puts (+2/+1) 0.96 eV below HSE06's conduction-band bottom.", "At a charge of +2, with one unpaired electron, its 3 nearest Li (at first 2.75 Å away) move about 0.15 Å outwards. At a charge of +1, its 3 nearest Li (at first 2.75 Å away) move by under 0.05 Å on average.", "No run was made at a charge of 0, so a deeper state there isn't ruled out. No run was made at a negative charge, since the search stops where PBEsol shows no level of the defect's own for more electrons, so such a state isn't ruled out."]}, "run_times": {"this_property": ["Our DFT code, r²SCAN DFPT permittivity and Born charges with their ground state (6 atoms, 196 k-points, further k-points of its own for the field's response): 29 s on 16 vCPUs (Intel Xeon).", "Our DFT code, RPA@r²SCAN dielectric matrix at one q-point with its ground state (6 atoms, 4 k-points, 733 empty bands, 150 eV screening cutoff): 8 s on 16 vCPUs (AMD EPYC).", "Our DFT code, DD-RSH-CAM single point (6 atoms, 108 k-points): 31 s on 16 vCPUs (Intel Xeon).", "Our DFT code, DD-RSH-CAM's screened stand-in single point with band energies (6 atoms, 108 k-points, bands at 1 k-point): 42 s on 16 vCPUs (Intel Xeon).", "Our DFT code, r²SCAN single point, 2 runs (6 atoms): 8 s (75 k-points) and 16 s (320 k-points) on 4 vCPUs (Intel Xeon).", "Our DFT code, r²SCAN single point with band energies, 3 runs (6 atoms): from 9 s (75 k-points, bands at 18 k-points) to 17 s (75 k-points, bands at 56 k-points) on 4 vCPUs (Intel Xeon), summing to 39 s.", "Our DFT code, HSE06 single point with band energies (6 atoms, 108 k-points, bands at 1 k-point): 53 s on 16 vCPUs (Intel Xeon).", "Our DFT code, r²SCAN DFPT Γ-point phonons, permittivity and Born charges with their ground state (6 atoms, 196 k-points, further k-points of its own for the field's response): 49 s on 16 vCPUs (Intel Xeon).", "pydefect, finite-size charge corrections, 16 runs: 2 to 4 s each on 4 vCPUs, summing to 43 s.", "Our DFT code, DD-RSH-CAM single point of a supercell, 4 runs (1 k-point): from 81 s (47 atoms) to 3.9 min (48 atoms) on 4 vCPUs (Intel Xeon), summing to 8.6 min.", "Its runs, timed or not, include those on the perfect crystal, and the semilocal search for the defect's structures."]}}